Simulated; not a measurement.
{"material": "I4₁/amd Sn(110) on C2/m TiO(20-1)", "family": "joints between two conductors", "design": {"substrate": "TiO", "film": "Sn", "fit": 1}, "method": "One abrupt interface between two stoichiometric slabs in vacuum, at 0 K, with the film strained to the substrate. Indices are on the axes of each space group's standard setting. Each crystal was relaxed beforehand in r²SCAN+rVV10 in VASP. The learned potential PET-MAD ranked its faces and endings, and with D3 chose the arrangement, and but for magnetic metals and some other magnets set the film's thinning and inner displacements and each slab's far face, which DFT holds as they are. r²SCAN+rVV10 in our DFT code (PAW, 480 eV, dipole correction) relaxed up to 6 Å on each side of the interface, and the same atoms of each slab alone, for up to three pairs of endings. The values are those of the pair with the highest work of separation less the cost of its two cuts, which is the potential's less what the bare slabs gain in DFT.", "check_against_measurements": {"summary": "The works were compared with published values for 30 pairs. The 6 pairs of solid elements, whose values rest on estimated surface energies, were 0.27 J/m² off (root mean square), but the 24 of a metal on a carbide, nitride or boride, mostly measured as liquid drops and then raised by 28% (the median by which the solid metals' calculated surface energies exceed their liquids' measured surface tensions), were 1.3 J/m² too high on average, and their differences hardly beat predicting none (1.15 against 1.26 J/m²). The work functions of 41 faces, nearly all of elements, were 0.31 eV off, and 0.11 eV too low on average. Works between other compounds, and the distance, are unchecked. About a fifth of the library was added after this comparison: most of its magnets, ordered alloys and semimetals, every crystal of over 24 atoms, and those with Pr, Nd or a noble gas.", "properties": {"work of separation": {"bar": "missed, with an error in a change of 1.18 J/m², against a bar of 0.45 and 1.44 for predicting no change", "least_change_taken_as_resolved": "1.45 J/m²"}, "contact potential": {"bar": "missed, with an error in a change of 0.41 eV, against a bar of 0.30 and 0.82 for predicting no change", "least_change_taken_as_resolved": "0.45 eV"}}}, "warnings": ["Nothing tests how far the two crystals would react in time, or whether this interface could be grown. Other faces, endings or oxygen contents can give very different values."], "caution": "Some of these results are doubtful; see the notes after them.", "substrate": {"formula": "TiO", "space_group": "C2/m", "lattice_lengths_A": [9.291, 4.128, 5.825], "face": "(20-1)", "cells_in_the_ending": 1, "outer_planes_before_relaxing": "Ti₃O₂, TiO₃ at 2.1 Å, Ti at 2.3 Å", "on_the_relaxed_bare_face": "each element's outermost atom lies at a depth of 0.0 Å for O and 0.4 Å for Ti", "bare_work_function_eV": 2.81}, "film": {"formula": "Sn", "space_group": "I4_1/amd", "lattice_lengths_A": [5.836, 5.836, 3.185], "face": "(110)", "cells_in_the_ending": 1, "outer_planes_before_relaxing": "Sn, Sn at 2.1 Å", "note": "The lattice lengths are the unstrained crystal's, and the bare levels the strained film's.", "bare_work_function_eV": 4.57}, "fit": "8 cells of Sn(110) on 4 of TiO(20-1), with [1-10] along [010], in 103.6 Å² and 168 atoms; the film is strained by +0.0% and −1.5% in the plane and +0.6% along its normal", "values": {"work_of_separation_J_per_m2": 1.81, "shortest_distance_across_A": 2.83, "contact_potential_eV": 1.76}, "standard_errors": {}, "definitions": {"work_of_separation_J_per_m2": "The energy to part the interface into two relaxed slabs, with the film still strained.", "shortest_distance_across_A": "The shortest distance between an atom of the substrate and one of the film.", "contact_potential_eV": "The film's work function less the substrate's, on the bare faces that join."}, "search": ["the learned potential PET-MAD, with D3's dispersion, relaxed 32 placings of 2 pairs of endings, and has a work of separation of 1.82 J/m² for this one", "TiO ends, before relaxing and in one cell of its face, in Ti₃O₂, TiO₃ at 2.1 Å, Ti at 2.3 Å", "Sn ends, before relaxing and in one cell of its face, in Sn, Sn at 2.1 Å"], "other_endings": ["in the same DFT with TiO ending in TiO₃, Ti at 0.3 Å, Ti₃O₂ at 2.2 Å, which ranks 0.80 J/m² behind: contact potential +2.05 eV and work of separation 0.97 J/m², with a bare work function of 2.53 eV for TiO and Sn–O nearest across (its joined cell's furthest atom, of Sn, moved 0.48 Å)"], "bonding": "shortest distance across 2.83 Å (Sn–Ti, the film's atom first); contacts within 1.17 times their covalent radii and 0.7 Å of both atoms' shortest: Sn–Ti 23.2 per nm² at 2.83–3.49 Å", "structure": {"cell_A": [[-8.256, 0.0, 0.0], [0.0, -12.544, 0.0], [0.0, 0.0, 38.4]], "symbols": "Ti O O O Ti O Ti Ti Ti O Ti O O O Ti O Ti Ti Ti O Ti O O O Ti O Ti Ti Ti O Ti O O O Ti O Ti Ti Ti O Ti O O O Ti O Ti Ti Ti O Ti O O O Ti O Ti Ti Ti O Ti O O O Ti O Ti Ti Ti O Ti O O O Ti O Ti Ti Ti O Ti O O O Ti O Ti Ti Ti O Ti O O O Ti O Ti Ti Ti O Ti O O O Ti O Ti Ti Ti O Ti O O O Ti O Ti Ti Ti O Sn Sn Sn Sn Sn Sn Sn Sn Sn Sn Sn Sn Sn Sn Sn Sn Sn Sn Sn Sn Sn Sn Sn Sn Sn Sn Sn Sn Sn Sn Sn Sn Sn Sn Sn Sn Sn Sn Sn Sn Sn Sn Sn Sn Sn Sn Sn Sn", "substrate_atoms": 120, "positions_from_the_learned_potential_A": [[-2.07, -0.24, 7.73], [-4.13, -4.41, 7.63], [-2.07, -2.15, 7.65], [-4.13, -12.52, 7.62], [-2.07, -4.11, 7.76], [-2.07, -0.08, 9.7], [-2.07, -2.22, 9.69], [-4.13, -4.22, 9.69], [-4.13, -0.03, 9.71], [-4.13, -2.13, 9.78], [-2.07, -4.33, 11.66], [-2.06, -2.2, 11.78], [-4.13, -0.07, 11.78], [-4.13, -4.2, 11.77], [-4.13, -2.07, 11.89], [-2.06, -4.26, 13.77], [-4.13, -0.11, 13.81], [-2.07, -2.15, 13.83], [-4.13, -4.2, 13.85], [-2.06, -0.05, 13.87], [-4.13, -2.23, 15.79], [-4.13, -0.11, 15.89], [-4.11, -4.25, 15.87], [-2.07, -2.1, 15.89], [-4.12, -6.25, 15.95], [-4.14, -2.14, 17.91], [-4.11, -4.2, 17.9], [-6.2, -6.27, 17.94], [-2.08, -2.21, 17.97], [-2.05, -4.23, 17.83], [-0.0, -6.51, 7.73], [-2.07, -10.68, 7.63], [-0.01, -8.42, 7.65], [-2.07, -6.24, 7.62], [-0.01, -10.38, 7.76], [-0.0, -6.35, 9.7], [-0.0, -8.49, 9.69], [-2.07, -10.49, 9.69], [-2.07, -6.3, 9.71], [-2.07, -8.41, 9.78], [-0.0, -10.6, 11.66], [-8.26, -8.47, 11.78], [-2.07, -6.34, 11.78], [-2.07, -10.48, 11.77], [-2.06, -8.35, 11.89], [-8.25, -10.54, 13.77], [-2.06, -6.37, 13.8], [-0.0, -8.43, 13.82], [-2.06, -10.48, 13.85], [-8.25, -6.31, 13.85], [-2.06, -8.51, 15.73], [-2.06, -6.38, 15.88], [-2.06, -10.51, 15.89], [-8.25, -8.38, 15.88], [-2.06, -12.5, 15.98], [-2.04, -8.4, 17.78], [-2.07, -10.48, 17.97], [-4.15, -0.01, 17.95], [-8.23, -8.5, 17.91], [-8.25, -10.5, 18.01], [-6.2, -0.24, 7.73], [-0.0, -4.41, 7.63], [-6.2, -2.15, 7.65], [-0.01, -12.52, 7.62], [-6.2, -4.11, 7.76], [-6.2, -0.08, 9.7], [-6.19, -2.22, 9.69], [-0.0, -4.22, 9.69], [-0.0, -0.03, 9.71], [-0.0, -2.13, 9.78], [-6.2, -4.33, 11.66], [-6.19, -2.2, 11.78], [-0.01, -0.07, 11.78], [-0.0, -4.2, 11.77], [-8.26, -2.07, 11.89], [-6.19, -4.26, 13.77], [-8.26, -0.11, 13.81], [-6.2, -2.15, 13.83], [-8.25, -4.2, 13.84], [-6.19, -0.05, 13.88], [-0.01, -2.22, 15.81], [-0.0, -0.09, 15.91], [-0.01, -4.24, 15.87], [-6.2, -2.1, 15.89], [-8.25, -6.24, 15.94], [-0.02, -2.15, 17.94], [-0.01, -4.22, 17.9], [-2.04, -6.26, 17.94], [-6.21, -2.26, 17.98], [-6.18, -4.27, 17.72], [-4.13, -6.51, 7.73], [-6.2, -10.68, 7.63], [-4.14, -8.42, 7.65], [-6.2, -6.24, 7.62], [-4.13, -10.38, 7.76], [-4.13, -6.35, 9.7], [-4.13, -8.49, 9.69], [-6.2, -10.49, 9.69], [-6.2, -6.3, 9.71], [-6.2, -8.41, 9.78], [-4.13, -10.6, 11.66], [-4.13, -8.47, 11.78], [-6.2, -6.34, 11.78], [-6.2, -10.48, 11.77], [-6.19, -8.35, 11.89], [-4.13, -10.54, 13.77], [-6.19, -6.37, 13.8], [-4.13, -8.43, 13.82], [-6.19, -10.48, 13.85], [-4.13, -6.32, 13.85], [-6.18, -8.51, 15.74], [-6.18, -6.39, 15.87], [-6.2, -10.51, 15.89], [-4.12, -8.38, 15.9], [-6.2, -12.51, 15.99], [-6.18, -8.42, 17.82], [-6.18, -10.52, 17.96], [-8.24, -0.0, 17.99], [-4.13, -8.53, 18.0], [-4.12, -10.54, 17.91], [-8.25, -3.15, 30.78], [-2.08, -2.41, 28.79], [-0.01, -1.6, 26.65], [-2.08, -4.06, 24.62], [-0.13, -3.09, 22.55], [-2.41, -2.96, 20.74], [-4.13, -4.72, 30.78], [-6.2, -3.98, 28.79], [-4.14, -3.17, 26.65], [-6.23, -5.58, 24.61], [-4.23, -4.77, 22.48], [-6.33, -3.83, 20.53], [-8.25, -6.29, 30.78], [-2.08, -5.55, 28.79], [-0.01, -4.74, 26.65], [-2.15, -7.21, 24.59], [-0.08, -6.3, 22.72], [-4.11, -6.34, 19.82], [-4.13, -7.86, 30.78], [-6.2, -7.11, 28.79], [-4.14, -6.31, 26.65], [-6.26, -8.74, 24.62], [-4.22, -7.79, 22.5], [-0.01, -6.36, 19.87], [-8.25, -9.43, 30.78], [-2.08, -8.68, 28.79], [-0.01, -7.87, 26.65], [-2.07, -10.31, 24.6], [-0.01, -9.48, 22.47], [-2.33, -9.2, 20.65], [-4.13, -10.99, 30.78], [-6.2, -10.25, 28.79], [-4.14, -9.44, 26.65], [-6.22, -11.83, 24.57], [-3.97, -11.16, 22.48], [-5.89, -9.75, 20.76], [-8.25, -0.02, 30.78], [-2.08, -11.82, 28.79], [-0.01, -11.01, 26.65], [-2.11, -0.93, 24.53], [-0.02, -0.01, 22.19], [-2.12, -12.51, 20.06], [-4.13, -1.59, 30.78], [-6.2, -0.84, 28.79], [-4.14, -0.03, 26.65], [-6.22, -2.43, 24.57], [-4.38, -1.47, 22.38], [-6.16, -0.24, 20.09]], "relaxed_positions_A": [[-2.07, -0.24, 7.73], [-4.13, -4.41, 7.63], [-2.07, -2.15, 7.65], [-4.13, -12.52, 7.62], [-2.07, -4.11, 7.76], [-2.07, -0.08, 9.7], [-2.07, -2.22, 9.69], [-4.13, -4.22, 9.69], [-4.13, -0.03, 9.71], [-4.13, -2.13, 9.78], [-2.07, -4.33, 11.66], [-2.06, -2.2, 11.78], [-4.13, -0.07, 11.78], [-4.13, -4.2, 11.77], [-4.13, -2.07, 11.89], [-2.06, -4.25, 13.76], [-4.13, -0.11, 13.79], [-2.06, -2.13, 13.83], [-4.13, -4.17, 13.83], [-2.07, -0.03, 13.9], [-4.13, -2.23, 15.75], [-4.14, -0.11, 15.88], [-4.11, -4.19, 15.89], [-2.07, -2.0, 15.88], [-4.11, -6.15, 15.98], [-4.15, -2.07, 17.85], [-4.1, -4.16, 17.95], [-6.18, -6.22, 17.88], [-2.08, -2.08, 17.98], [-2.04, -4.17, 17.84], [-0.0, -6.51, 7.73], [-2.07, -10.68, 7.63], [-0.01, -8.42, 7.65], [-2.07, -6.24, 7.62], [-0.01, -10.38, 7.76], [-0.0, -6.35, 9.7], [-0.0, -8.49, 9.69], [-2.07, -10.49, 9.69], [-2.07, -6.3, 9.71], [-2.07, -8.41, 9.78], [-0.0, -10.6, 11.66], [-8.26, -8.47, 11.78], [-2.07, -6.34, 11.78], [-2.07, -10.48, 11.77], [-2.06, -8.35, 11.89], [-8.26, -10.53, 13.76], [-2.06, -6.37, 13.79], [0.0, -8.4, 13.82], [-2.07, -10.45, 13.83], [-8.25, -6.29, 13.86], [-2.06, -8.5, 15.69], [-2.05, -6.38, 15.86], [-2.05, -10.46, 15.9], [-8.25, -8.28, 15.88], [-2.06, -12.42, 16.03], [-2.05, -8.33, 17.73], [-2.06, -10.42, 18.0], [-4.15, 0.06, 17.91], [-8.24, -8.4, 17.92], [-8.25, -10.44, 18.03], [-6.2, -0.24, 7.73], [-0.0, -4.41, 7.63], [-6.2, -2.15, 7.65], [-0.01, -12.52, 7.62], [-6.2, -4.11, 7.76], [-6.2, -0.08, 9.7], [-6.19, -2.22, 9.69], [-0.0, -4.22, 9.69], [-0.0, -0.03, 9.71], [-0.0, -2.13, 9.78], [-6.2, -4.33, 11.66], [-6.19, -2.2, 11.78], [-0.01, -0.07, 11.78], [-0.0, -4.2, 11.77], [-8.26, -2.07, 11.89], [-6.19, -4.25, 13.76], [-8.26, -0.11, 13.8], [-6.2, -2.13, 13.83], [-8.26, -4.17, 13.83], [-6.2, -0.03, 13.9], [-0.01, -2.22, 15.77], [-0.0, -0.11, 15.9], [-0.0, -4.19, 15.87], [-6.2, -2.01, 15.89], [-8.25, -6.15, 15.97], [-0.02, -2.08, 17.87], [0.0, -4.17, 17.92], [-2.03, -6.18, 17.88], [-6.21, -2.17, 17.99], [-6.18, -4.23, 17.74], [-4.13, -6.51, 7.73], [-6.2, -10.68, 7.63], [-4.14, -8.42, 7.65], [-6.2, -6.24, 7.62], [-4.13, -10.38, 7.76], [-4.13, -6.35, 9.7], [-4.13, -8.49, 9.69], [-6.2, -10.49, 9.69], [-6.2, -6.3, 9.71], [-6.2, -8.41, 9.78], [-4.13, -10.6, 11.66], [-4.13, -8.47, 11.78], [-6.2, -6.34, 11.78], [-6.2, -10.48, 11.77], [-6.19, -8.35, 11.89], [-4.13, -10.53, 13.76], [-6.19, -6.37, 13.79], [-4.12, -8.41, 13.82], [-6.19, -10.45, 13.83], [-4.13, -6.3, 13.87], [-6.18, -8.51, 15.7], [-6.18, -6.4, 15.86], [-6.2, -10.47, 15.88], [-4.12, -8.28, 15.9], [-6.21, -12.42, 16.02], [-6.18, -8.38, 17.76], [-6.19, -10.48, 17.97], [-8.26, 0.07, 17.95], [-4.12, -8.44, 17.99], [-4.13, -10.49, 17.96], [-8.31, -3.1, 30.84], [-2.14, -2.35, 28.85], [-0.08, -1.54, 26.71], [-2.13, -3.94, 24.67], [-0.12, -3.12, 22.56], [-2.39, -2.89, 20.73], [-4.19, -4.66, 30.84], [-6.26, -3.92, 28.85], [-4.2, -3.11, 26.71], [-6.25, -5.44, 24.66], [-4.25, -4.68, 22.52], [-6.32, -3.68, 20.53], [-8.31, -6.23, 30.84], [-2.14, -5.49, 28.85], [-0.08, -4.68, 26.71], [-2.16, -7.08, 24.64], [-0.07, -6.29, 22.74], [-4.11, -6.3, 19.83], [-4.19, -7.8, 30.84], [-6.26, -7.05, 28.85], [-4.2, -6.25, 26.71], [-6.31, -8.62, 24.68], [-4.24, -7.75, 22.57], [0.02, -6.29, 19.87], [-8.31, -9.37, 30.84], [-2.14, -8.62, 28.85], [-0.08, -7.81, 26.71], [-2.12, -10.21, 24.65], [-0.06, -9.44, 22.51], [-2.34, -9.08, 20.65], [-4.19, -10.94, 30.84], [-6.26, -10.19, 28.85], [-4.2, -9.38, 26.71], [-6.27, -11.72, 24.62], [-4.03, -11.04, 22.46], [-5.97, -9.65, 20.74], [-8.31, 0.04, 30.84], [-2.14, -11.76, 28.85], [-0.08, -10.95, 26.71], [-2.16, -0.81, 24.61], [-0.05, -0.01, 22.22], [-2.12, -12.43, 20.06], [-4.19, -1.53, 30.84], [-6.26, -0.78, 28.85], [-4.2, 0.03, 26.71], [-6.25, -2.3, 24.6], [-4.35, -1.41, 22.34], [-6.17, -0.19, 20.09]], "largest_force_eV_per_A": 0.035}, "notes_on_the_results": {"warnings": ["The joined cell has rearranged, moving an atom of Sn in Sn by 2.2 Å, and another search could end elsewhere."]}, "run_times": ["structure search with the learned potential PET-MAD and D3 (168 atoms): 335 s on 16 vCPUs (AMD EPYC).", "r²SCAN+rVV10 relaxation of a slab in our DFT code, 5 runs (48 to 168 atoms): 96 to 865 s each on 16 vCPUs (Intel Xeon).", "r²SCAN+rVV10 single point of a slab in our DFT code, 2 runs (168 atoms): 242 to 258 s each on 60 vCPUs (Intel Xeon).", "r²SCAN+rVV10 single point of a slab in our DFT code, 3 runs (48 to 120 atoms): 104 to 121 s each on 16 vCPUs (AMD EPYC, Intel Xeon)."]}